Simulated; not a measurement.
{"property": "binding of a point defect to a dislocation", "host": "InP", "host_structure": "zinc-blende", "dislocation": "90° Shockley partial", "burgers_vector": "1/6⟨112⟩, 2.41 Å long", "line": "⟨110⟩", "glide_plane": "{111}", "core": "In core", "form": "glide set, with the double-period reconstruction", "defect": "Bi in place of P", "series": ["Substitutes for P, and its vacancy, at the 90° Shockley partial (In core; double period) in InP, by defect", "Bi in place of P at the dislocations of InP, by dislocation"], "definition": "The defect's energy in the perfect crystal less that at its best place found at the core, each over the same cell without it, so that a positive value means attraction. The defect is defined by the atoms added and removed, and may take any shape. The main value has the Fermi level 64% of the way up each method's own gap, which is about as near to the middle as the clean cores stay neutral in HSE06, and on each side the charge that HSE06 makes stable there, among those found. The cores' own bands keep their filling.", "cell": "A periodic cell of 576 atoms, 16.7 Å long along the line, has two straight dislocations of opposite sign, joined by a ribbon of intrinsic stacking fault. Each lies 20 Å from the nearest other, and the cell was strained to cancel its mean stress, except along the line. The two cores are chemically unlike, and can carry opposite charges, which shifts each one's electrostatic potential. One dislocation takes the defect.", "method": "Plane-wave PAW DFT in our DFT code, at 0 K, with no vibrations or spin–orbit coupling. Every run has a cutoff of 330 eV (the middle of its fade, and below the program's default for many elements) and Gaussian smearing of 0.01 eV. r²SCAN relaxed the structures, at its own lattice. The values in HSE06 and a dielectric-dependent r²SCAN hybrid (10.3% exact exchange, which is 1/ε∞ in r²SCAN) are single points on those. Each supercell's energy follows our DFT code's search for lower electronic states, magnetic ones included. The reference is a perfect supercell of 576 atoms with the same length along the line. Forces are under 0.02 eV/Å, at the k-point (¼, ¼, ¼). Charged cells have Kumagai and Oba's correction, with r²SCAN's static permittivity (a mean of 12.7), and the two cells are aligned by the potential at the atoms farthest from the cores. A charge counts only where our own test finds its carriers bound to the defect, and not spread through the cell or along a core. A carrier that only a hybrid's own relaxation would trap is missed.", "search": "At the core the learned potential PET-MAD made 66 relaxations, from unlike sites and from random leaps. At each charge of the main search another learned potential relaxed 46 starts. DFT relaxed 25 structures: the lowest of those and some sites picked for their strain or bonding, and at other charges its own lowest and some with a bond opened. The perfect crystal was searched likewise, with 3 in DFT.", "known_errors": "This kind of calculation missed its small check against measurements. In Si, r²SCAN binds neutral O 44% and neutral B 90% more strongly than measured, and neutral Au 53% more weakly, though measurements average over sites. A weaker check of sites, mostly against images of nitride alloys, passed with 9 of 10: in eight cases in GaN, AlN and diamond (four from one experiment) r²SCAN puts the solute on the observed side of the core, as its size alone would, and in GaN it picks the dislocation that gathers more Al, but not the one that gathers more Mg. Binding energies in other hosts, and the charge levels, are unchecked. In 15 repeats, a cell with 1.8 times the atoms changed r²SCAN's binding by 0.025 eV (3%) on average, and by up to 0.08 eV (20%) for a charged dopant in GaAs. In 5, a longer line changed it by 0.016 eV (1%) on average. In 29 random cases, two searches from different seeds, one twice as wide and neither with exchanges of atoms, gave main values within 0.05 eV in 25. For a vacancy and an interstitial in SiC they differed by 0.6 and 0.7 eV (19 and 66%). In 6 cases the energy at some charge differed by over 0.1 eV, so the other charges and the levels are less sure. On 67 bindings in 14 semiconductors, r²SCAN in VASP differed by 0.024 eV (2%) on average, and at most by 0.18 eV (43%), for Cu in InP. That leaves out five in which VASP ended in another spin state, and those in which it gave no value. In 58 tests of r²SCAN, PBEsol and RPBE on small cells, these settings gave forces within 0.5% of those at 600 eV with the default cores.", "doubts": ["A charged defect's binding here includes the electrostatic potential of a charged line, which depends on the distance to the other core, and in a real crystal on its screening.", "Some of these results are doubtful; see the notes after them."], "charge": {"at_the_core": 2, "in_the_perfect_crystal": 0}, "binding_energy_eV": {"r²SCAN": 0.87, "HSE06": 0.96, "dielectric-dependent r²SCAN hybrid": 0.75}, "agreement": "All find attraction. They span 0.21 eV, or 24% of their mean size.", "by_charge": {"+3": {"r²SCAN at the core": "5 In at 2.86–3.39 Å, 1.0 μB, but not stable while the clean core is neutral, so the core itself may hold these carriers", "r²SCAN in the perfect crystal": "not calculated"}, "+2": {"r²SCAN at the core": "5 In at 2.86–3.31 Å, 0.0 μB", "r²SCAN in the perfect crystal": "leaves holes in a band"}, "+1": {"r²SCAN at the core": "4 In at 2.85–2.92 Å, 1.0 μB", "r²SCAN in the perfect crystal": "not calculated"}, "0": {"r²SCAN at the core": "4 In at 2.85–2.92 Å, 0.0 μB", "r²SCAN in the perfect crystal": "4 In at 2.80 Å, 0.0 μB", "binding_eV": {"r²SCAN": 0.7, "HSE06": 0.71}}, "−2": {"r²SCAN at the core": "changes the other dislocation's bonds, probably by passing carriers to it", "r²SCAN in the perfect crystal": "leaves electrons in a band"}}, "charge_levels": {"about": "Transitions between the charges that count, in eV above the perfect crystal's valence edge, so with no shallow, hydrogen-like ones. HSE06 has only the charges that r²SCAN makes stable in or near its gap, at the core or in the crystal. The core's are given only within the window in which the clean core stays neutral, as judged by the clean array's bands and by opening a bond to trap two carriers.", "r²SCAN": {"crystal's_gap": 1.03, "in_the_perfect_crystal": "none found", "window": [0.54, 1.03], "at_the_core": {"+2/0": 0.74}, "binding_eV_with_the_Fermi_level_at_the_window's_ends": [1.1, 0.7]}, "HSE06": {"crystal's_gap": 1.36, "in_the_perfect_crystal": "none found", "window": [0.82, 1.35], "at_the_core": {"+2/0": 0.99}, "binding_eV_with_the_Fermi_level_at_the_window's_ends": [1.06, 0.71]}}, "by_place": {"about": "r²SCAN's binding at each unlike place that it relaxed, with the charge 0 there and in the perfect crystal. It leaves out 2 where the defect didn't hold that charge or the other dislocation changed, which may be lower.", "columns": ["x from the core's middle (Å)", "y", "the clean site's volume (% over the crystal's)", "nearest atoms", "binding (eV)"], "rows": [[-2.6, -3.1, 7.4, "4 In at 2.85–2.92 Å", 0.7], [1.0, -3.3, 4.0, "4 In at 2.82–2.90 Å", 0.5], [-0.9, 0.1, 0.6, "4 In at 2.82–2.89 Å", 0.09], [-11.2, -10.3, 0.1, "4 In at 2.80–2.81 Å", 0.01, "between the dislocations"], [-4.8, 0.0, -2.9, "4 In at 2.78–2.85 Å", -0.16]]}, "structures_in_r²SCAN": {"about": "Of the main states. Atoms are given in Å from the guest, with z along the line, and at the core y normal to {111}. The crystal's nearest neighbours are 2.56 Å apart. A Löwdin charge depends on its basis, and suits only a comparison of the two places.", "clean_core": {"period_ang": 8.35, "in_8.35_ang_of_line": {"rings_of_3_4_5_or_7_atoms": {"5": 4, "7": 8}, "atoms_without_their_four_usual_neighbours": {"In bonded to 1 In and 3 P": 4}}, "shortest_and_longest_bonds_ang": {"In–P": [2.5, 2.69], "In–In": [2.79, 2.79]}, "least_and_greatest_bond_angle_deg": [94, 139]}, "at_the_core": {"ang_from_the_core's_middle": 0.3, "side": "level with its middle", "clean_site's_Voronoi_volume_percent_over_the_crystal's": 0.6, "clean_site's_neighbours": {"In": 4}, "electron's_potential_energy_at_the_clean_site_over_the_far_atoms'_eV": 0.45, "nearest_atoms": "5 In at 2.86–3.31 Å", "ang_off_its_site": 0.94, "host_atoms_that_moved_over_0.3_bonds": 2, "Lowdin_charge_e": -0.03, "moment_added_to_the_cell_muB": 0.0, "charge_correction_eV": 0.22, "atoms": ["Bi 0.00 0.00 0.00", "In -0.05 -2.86 -0.03", "In 0.59 0.86 -2.82", "In 0.57 0.88 2.86", "In -3.01 0.71 -0.07", "In 3.22 0.75 -0.03", "P -0.04 3.28 2.14", "P -0.03 3.28 -2.19", "In -1.14 4.05 -0.03", "P 1.21 -3.55 2.12", "P 1.22 -3.56 -2.17", "P -2.55 -3.64 -0.04", "P -0.99 -0.34 -4.40", "P -0.99 -0.32 4.43"]}, "in_the_perfect_crystal": {"nearest_atoms": "4 In at 2.80 Å", "ang_off_its_site": 0.01, "host_atoms_that_moved_over_0.3_bonds": 0, "Lowdin_charge_e": -0.04, "moment_added_to_the_cell_muB": 0.0, "relaxation_volume_from_the_cell's_pressure_ang3": 20.3, "atoms": ["Bi 0.00 0.00 0.00", "In -1.33 0.94 2.28", "In -1.33 0.94 -2.28", "In 2.64 0.94 0.00", "In -0.01 -2.80 0.00", "P 0.00 0.00 4.24", "P 0.00 0.00 -4.24", "P 3.68 0.00 2.12", "P 1.22 -3.47 2.12", "P 3.68 0.00 -2.13", "P 1.22 -3.47 -2.13", "P 2.45 3.48 0.00", "P -2.46 -3.47 0.00", "P -1.23 3.48 2.12", "P -1.23 3.48 -2.12", "P -3.69 0.00 2.12", "P -3.69 0.00 -2.12"]}}, "notes_on_the_results": {"doubts": ["Atoms over two bonds from the defect moved by up to 1.6 Å, so the core has shifted or been rebuilt, and the value holds for one defect in each 17 Å of line."]}, "run_times": ["r²SCAN relaxation of the host alone in the dipole's cell, with a search for lower electronic states, in our DFT code (576 atoms): 53 s on one H100.", "a search of a defect's sites and shapes, with the learned potential PET-MAD, 2 runs (576 atoms): 111 to 309 s each on 16 vCPUs (AMD EPYC, Intel Xeon).", "r²SCAN relaxation of the defect in the dipole's cell, with a search for lower electronic states, in our DFT code, 25 runs (576 atoms): 49 to 409 s each on one H100.", "relaxations with a learned potential, and not DFT, 8 runs (576 atoms): 2 to 14 s each on one shared H100.", "r²SCAN relaxation of the host after the guest has left, in the dipole's cell, with a search for lower electronic states, in our DFT code, 2 runs (576 atoms): 71 to 72 s each on one H100.", "HSE06 single point of the defect in the dipole's cell, with a search for lower electronic states, in our DFT code, 3 runs (576 atoms): 123 to 129 s each on one H100.", "HSE06 single point of the host alone in the dipole's cell, with a search for lower electronic states, in our DFT code (576 atoms): 114 s on one H100.", "r²SCAN relaxation of carriers that the clean core traps, in the dipole's cell, with a search for lower electronic states, in our DFT code (576 atoms): 54 s on one H100.", "HSE06 single point of carriers that the clean core traps, in the dipole's cell, with a search for lower electronic states, in our DFT code (576 atoms): 113 s on one H200.", "r²SCAN relaxation of carriers that the clean core traps, in the dipole's cell, with a search for lower electronic states, in our DFT code (576 atoms): 85 s on one H200.", "dielectric-dependent r²SCAN hybrid single point of the defect in the dipole's cell, with a search for lower electronic states, in our DFT code (576 atoms): 155 s on one H100.", "dielectric-dependent r²SCAN hybrid single point of the host alone in the dipole's cell, with a search for lower electronic states, in our DFT code (576 atoms): 139 s on one H200.", "r²SCAN relaxation of the host alone in the perfect supercell, with a search for lower electronic states, in our DFT code (576 atoms): 46 s on one H100.", "r²SCAN relaxation of the defect in the perfect supercell, with a search for lower electronic states, in our DFT code, 3 runs (576 atoms): 51 to 72 s each on one H100.", "HSE06 single point of the defect in the perfect supercell, with a search for lower electronic states, in our DFT code (576 atoms): 121 s on one H100.", "HSE06 single point of the host alone in the perfect supercell, with a search for lower electronic states, in our DFT code (576 atoms): 111 s on one H200.", "dielectric-dependent r²SCAN hybrid single point of the defect in the perfect supercell, with a search for lower electronic states, in our DFT code (576 atoms): 164 s on one H100.", "dielectric-dependent r²SCAN hybrid single point of the host alone in the perfect supercell, with a search for lower electronic states, in our DFT code (576 atoms): 148 s on one H200."]}